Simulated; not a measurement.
{"formula": "MgAuO2", "space_group": "P-1", "property": "spin–orbit splittings at the band edges", "method": {"name": "r²SCAN with spin–orbit coupling", "program": "dft", "known_error": "In our tests on 11 semiconductors with no atom heavier than tellurium, r²SCAN's split-off energies were typically 5% under the measured ones (in Carrier and Wei, arXiv:cond-mat/0403409), while its gaps are usually too narrow, and its spin splittings have had only one test against measurement (Sakano et al., arXiv:1205.3005)."}, "notes": ["The bands, and so the gap, were made self-consistent with spin–orbit coupling, with no atom moved.", "The crystal has an inversion, which with time reversal keeps every level twofold, so no band's spins are split.", "Coordinates of k are in the reciprocal axes of the conventional cell.", "The remaining notes are on the crystal's structure and ground state.", "In our tests on compounds of Rh, Ir, Pd, Pt or Au with oxygen or a halogen, the gap in r²SCAN was typically 30 to 50% narrower than HSE06's, which may itself be too wide."], "structure": {"cell": {"a": 3.846, "b": 5.189, "c": 5.829, "alpha": 110.08, "beta": 108.49, "gamma": 97.76}, "sites": [["Mg", "2i", 0.1993, 0.7689, 0.4955], ["Au", "1a", 0, 0, 0], ["Au", "1e", 0.5, 0.5, 0], ["O", "2i", 0.1258, 0.6521, 0.7833], ["O", "2i", 0.3677, 0.2024, 0.6329]], "relaxed_in": "r²SCAN", "starting_structure": "a calculated one from the Alexandria database"}, "values": {"r²SCAN_gap_without_the_coupling_eV": 1.14, "r²SCAN_gap_with_the_coupling_eV": 1.1, "valence_top_at": "zone-boundary point k = (0, 0, 0.5)", "conduction_bottom_at": "near k = (0.17, −0.33, 0.33)", "valence_spin_splitting_meV": 0, "valence_spin_splitting_coefficient_α_eV_Å": 0, "conduction_spin_splitting_meV": 0, "conduction_spin_splitting_coefficient_α_eV_Å": 0}, "ground_state": {"method": "r²SCAN", "program": "dft", "energy_above_hull_meV_per_atom": 84, "magnetic_order": "none"}, "notes_on_the_results": {"notes": ["Without the coupling, neither edge is a threefold level that lies clear of the other bands, so no split-off energy is given.", "The remaining notes are on the crystal's structure and ground state.", "Another structure of this formula, one from the Materials Project in space group Cmmm, lies 18 meV per atom below the crystal."]}, "run_times": {"this_property": ["r²SCAN+SOC single point with band energies (8 atoms, 96 k-points, with a search for the band edges over many further k-points): 9 s on 16 vCPUs (AMD EPYC)."]}}